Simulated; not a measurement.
{"step": "CH3OH* + F* → CH3O* + HF*", "face": "W(110)", "about": "Part of a network of reactions for the thermal atomic layer deposition of W on itself. The slab was cut from the crystal at rev-vdW-DF2's lattice (a = 3.172 Å), and is 6.7 Å thick, with its lowest 50% of atoms held. In rev-vdW-DF2's tests of this slab with Cl, CO and an adatom, a finer k-mesh than the energies' moved an energy of adsorption by up to 0.04 eV (2.1%), a wider cell (where the site was the same) by 0.010 eV (0.5%), and more held layers by 0.02 eV (0.8%), where the percentages are of those energies' mean size.", "method": "Plane-wave PAW DFT in our DFT code. rev-vdW-DF2 made the structures and vibrations, from starts that learned potentials proposed, and r²SCAN+rVV10, optB88-vdW and RPBE are single points on those structures. optB88-vdW is close kin to rev-vdW-DF2, so their agreement shows little, and RPBE has no dispersion, so it binds large fragments too weakly. A star marks what is adsorbed. Each fragment is alone in its cell on a clean face, where a film that grows is crowded and rough. Energies are electronic, with no zero-point energy unless they say so. The slab is W64, with its lowest 32 atoms held, in a cell of 1.14 nm² by 25 Å, with a dipole correction. Its k-mesh is 3×3 for structures and 3×3 for energies, which are extrapolated from a Gaussian smearing of 0.2 eV. Each energy had a search for lower electronic states. rev-vdW-DF2's also tested for a magnet, and the other methods have spin only where it found one. Wavenumbers are with the slab held still, so by the reduced mass the stretch of a bond to one of its atoms is too low, by up to about half where that atom is much the lighter. Reactants and products are each at their lowest found, and apart, from runs that aren't among those timed here. Atoms count as bonded within 1.22 times the sum of their covalent radii plus 0.1 Å, and hollows of different stacking aren't told apart.", "search": "The learned potential PET-MAD began 18 scans and 40 guesses with the bonds half made, and refined the lowest, which it also tried at 24 other places. Another learned potential climbed from 32 copies of the lowest tops. DFT tried 2 of the lowest paths, and a lower one may exist. Moves between sites and conformers are taken to be faster than the step. One calculator jumped between all these structures, which is the likely cause of any warning on its trajectory's energy.", "known_errors": ["Against 15 barriers of small molecules on Ru, Rh, Ir and NiAl, derived from measurements (three are those of functionals that match molecular beams, one of them RPBE), the mean absolute error was 0.41 eV (46% of the mean size) in rev-vdW-DF2, 0.50 (55%) in r²SCAN+rVV10, 0.35 (39%) in optB88-vdW and 0.16 (18%) in RPBE. On average rev-vdW-DF2 put the 7 from the gas 0.56 eV (77%) too low, the 5 splittings on the surface 0.29 eV (31%) too low and the 3 recombinations 0.28 eV (22%) too high. In rev-vdW-DF2, 29 differences between them of over 0.2 eV (0.87 on average) were 58% off, and 86% had the right sign. So rev-vdW-DF2 missed our pass mark (0.2 eV and 25%, with differences under 50% off and 85% right in sign). RPBE met it. Trends between faces are barely tested. No measured case had a halogen, a precursor or a large ligand, or was on Mo or a silicide.", "A random 162 steps were searched again on PET-MAD alone, about three times as hard and from another seed. In rev-vdW-DF2 its top was over 0.1 eV lower (about 14% of a typical barrier) in 24, and that much higher in 11. Only 10 of the lower ones were converged saddles that lead to the products, and those were at most 0.5 eV lower.", "As a test of the program alone, VASP made r²SCAN+rVV10 single points on the same structures for 1099 steps of smaller fragments without spin. Its barriers differed from our DFT code's by a mean 0.004 eV (0.6% of their mean size), and by at most 0.03."], "outcome": "The top is a saddle that was converged on DFT's forces, with a negative curvature along its mode. DFT relaxations from its two sides gave the structures before and after it. Those could stop at 0.05 eV/Å, so either may be a shelf and no true minimum.", "top_above_the_reactants_eV": {"rev-vdW-DF2": 0.43, "r²SCAN+rVV10": 0.47, "optB88-vdW": 0.46, "RPBE": 0.51, "range": "0.08 eV, 17% of their mean size (0.04 eV without RPBE)"}, "reaction_energy_eV": {"rev-vdW-DF2": 0.14, "r²SCAN+rVV10": 0.14, "optB88-vdW": 0.18, "RPBE": 0.23, "range": "0.09 eV, 52% of their mean size (0.04 eV without RPBE)", "signs": "agree"}, "rates": {"about": "By transition-state theory, at kT/h over the highest in free energy of the top and the two sides, with no tunnelling, diffusion or count of equivalent paths. Where two fragments meet, a constant is per site, and is to be multiplied by both coverages. The adsorbate's atoms vibrate harmonically on a rigid slab, with imaginary modes and those under 50 cm⁻¹ raised to that, which understates the entropy of what is loosely bound.", "°C": [200, 300, 400], "forward": {"rev-vdW-DF2_zero_point_change_to_the_top_eV": -0.08, "rev-vdW-DF2_prefactor_over_the_top_at_300_°C_per_s": "5.7e+12", "log10_rate_constant_per_s": {"rev-vdW-DF2": [8.9, 9.6, 10.2], "r²SCAN+rVV10": [8.5, 9.3, 9.9], "optB88-vdW": [8.7, 9.4, 10.0], "RPBE": [8.1, 9.0, 9.6], "range": [0.8, 0.6, 0.6], "range_without_RPBE": [0.4, 0.3, 0.3]}}, "backward": {"rev-vdW-DF2_zero_point_change_to_the_top_eV": 0.0, "rev-vdW-DF2_prefactor_over_the_top_at_300_°C_per_s": "3.2e+12", "log10_rate_constant_per_s": {"rev-vdW-DF2": [9.3, 9.9, 10.3], "r²SCAN+rVV10": [9.0, 9.6, 10.1], "optB88-vdW": [9.6, 10.1, 10.5], "RPBE": [9.5, 10.0, 10.4], "range": [0.6, 0.5, 0.4], "range_without_RPBE": [0.6, 0.5, 0.4]}}}, "in_rev-vdW-DF2": {"apart": {"CH3OH*": "O to 1 W", "F*": "F to 2 W", "CH3O*": "O to 3 W", "HF*": "F to 1 W"}, "along_the_path": {"before": {"eV_against_the_top_on_the_structures_mesh": -0.65, "parting_O5–H6_Å": 1.03, "forming_H6–F7_Å": 1.44, "bonded": "O to 2 W; F to 1 W"}, "top": {"eV_against_the_top_on_the_structures_mesh": 0.0, "parting_O5–H6_Å": 2.31, "forming_H6–F7_Å": 0.95, "bonded": "O to 2 W; F to 1 W"}, "after": {"eV_against_the_top_on_the_structures_mesh": -0.31, "parting_O5–H6_Å": 3.37, "forming_H6–F7_Å": 0.96, "bonded": "O to 3 W"}}, "at_the_top": {"bonds_to_the_slab_Å": {"O5–W(s)": [2.12, 2.14], "F7–W(s)": [2.48]}, "own_bonds_Å": {"C1–H2": 1.1, "C1–H3": 1.1, "C1–H4": 1.11, "C1–O5": 1.44, "H6–F7": 0.95}, "bader_charge_e": -0.69, "bader_charges_e": {"C1": 0.46, "H2": 0.02, "H3": 0.04, "H4": -0.0, "O5": -1.14, "H6": 0.68, "F7": -0.74}, "work_function_eV": {"clean": 5.02, "with_it": 4.52}, "d_band_centre_of_the_bonded_atoms_when_clean_eV": 0.0, "largest_move_of_a_slab_atom_Å": 0.09, "wavenumbers_cm-1": "352i 81 90 121 134 135 138 229 316 369 496 963 1106 1133 1396 1413 1424 2830 2958 3013 3501", "structure_Å": "C1 0.00 0.00 2.85; H2 0.15 -0.92 3.43; H3 -0.53 0.75 3.46; H4 1.00 0.39 2.56; O5 -0.79 -0.29 1.69; H6 -2.09 -2.07 2.40; F7 -3.00 -1.79 2.48; W(s) -1.29 0.99 0.07; W(s) -0.30 -1.61 0.07; W(s) -3.17 -1.62 0.01"}}, "notes_on_the_results": {"doubts": ["The minimum just before the top, with the reactants side by side, lies 0.22 eV below them apart, so the barrier from there is that much higher."]}, "run_times": ["a search for a fragment's poses with the learned potential PET-MAD (70 atoms): 102 s on 16 vCPUs (Intel Xeon).", "a search for a step's saddles with the learned potential PET-MAD (71 atoms): 1,229 s on 16 vCPUs (Intel Xeon).", "rev-vdW-DF2 search for a saddle and its ends in our DFT code, with the learned potential PET-MAD choosing the steps, 2 runs (71 atoms): 1,158 to 1,912 s each on 16 vCPUs (Intel Xeon).", "rev-vdW-DF2 relaxation of a slab in our DFT code (64 atoms): 78 s on 16 vCPUs (Intel Xeon).", "rev-vdW-DF2 single point on a slab in our DFT code, with a search for lower electronic states, 3 runs (64 to 71 atoms): 122 to 322 s each on 16 vCPUs (AMD EPYC, Intel Xeon).", "r²SCAN+rVV10 single point on a slab in our DFT code, with a search for lower electronic states, 2 runs (64 to 71 atoms): 151 to 174 s each on 16 vCPUs (AMD EPYC).", "optB88-vdW single point on a slab in our DFT code, with a search for lower electronic states, 2 runs (64 to 71 atoms): 45 to 59 s each on 16 vCPUs (AMD EPYC).", "RPBE single point on a slab in our DFT code, with a search for lower electronic states, 2 runs (64 to 71 atoms): 29 to 97 s each on 16 vCPUs (AMD EPYC, Intel Xeon).", "searches for saddles and their ends with a learned potential, and not DFT (71 atoms): 21 s on one shared H100.", "rev-vdW-DF2 force constants of an adsorbate by finite differences in our DFT code, 2 runs (71 atoms): 701 to 992 s each on 16 vCPUs (AMD EPYC)."]}